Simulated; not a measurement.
{"formula": "CrMoSiO6", "space_group": "P4_2nm", "property": "phonon spectrum", "method": {"name": "harmonic phonons by finite displacements in r²SCAN+U", "program": "The DFT code for the forces and phonopy 4.13 for the interpolation, with our own scripts for the force constants and sums", "known_error": "In our tests of r²SCAN on magnetic insulators, mostly with a U, the highest optical frequency at Γ, without any longitudinal shift, was typically 1% from the measured one and at worst 35% (17 crystals), and the entropy, which lacks the spins' part, up to 22% too low (4)."}, "notes": ["The force constants are from frozen waves at 6 distinct wavevectors, on a superlattice that is at least 8 Å across.", "The LO–TO splitting is from Born charges and ε∞ found by perturbation theory with PBEsol+U, on the crystal as relaxed in PBEsol+U, with a U of 2.8 eV on Cr and 4.38 eV on Mo, so the longitudinal modes and the highest frequency are less sure than the rest.", "On a superlattice under 10 Å across the displacements may be off by 5% or more, since it has few of the long waves on which they rest.", "The sums over the modes are given whether or not the crystal survives to each temperature, and leave out anharmonicity, thermal expansion and the spins' part.", "An instability between the calculated wavevectors could be missed, as could a weak one to a uniform strain.", "The Debye temperature is that of a Debye spectrum with the same mean frequency, and can lie far from the usual one, which rests on the sound waves.", "The dispersion's lines are in the reciprocal axes of the conventional cell, and run from Γ up to the wave that doubles the primitive cell. A point with * is interpolated, which is least sure for the lowest branches, and can make a real mode imaginary. At ζ = 0 the longitudinal modes have their shift for that direction. On a superlattice under 10 Å across, a low mode with * can be off by half or more, as one was in our test of HfVGe.", "The remaining notes are on the crystal's structure and ground state.", "The gap in r²SCAN+U may be too narrow, but a U on Mo or W can also open a gap in a crystal that is really a metal.", "r²SCAN+U can choose the wrong magnetic order, or give one to a crystal that really has none."], "values": {"has_imaginary_modes": false, "highest_frequency_cm-1": 857, "optical_frequencies_at_gamma_cm-1": [156, 156, 174, 217, 217, 235, 248, 292, 292, 308, 332, 339, 339, 349, 365, 365, 376, 376, 400, 410, 439, 449, 449, 466, 466, 479, 495, 495, 502, 525, 525, 540, 554, 563, 569, 569, 580, 580, 580, 612, 648, 648, 690, 704, 704, 721, 755, 784, 785, 824, 856], "frequencies_at_zone_boundary_cm-1": {"Z": [96, 96, 104, 104, 177, 177, 205, 205, 238, 238, 272, 272, 297, 297, 349, 349, 363, 363, 373, 373, 376, 376, 448, 448, 456, 456, 475, 475, 493, 493, 493, 493, 522, 522, 561, 561, 567, 567, 586, 586, 595, 595, 644, 644, 698, 698, 703, 703, 769, 769, 791, 791, 843, 843], "M": [138, 138, 162, 162, 183, 183, 233, 233, 267, 267, 297, 297, 323, 323, 328, 328, 329, 329, 362, 362, 386, 386, 400, 400, 447, 447, 478, 478, 496, 496, 504, 504, 508, 508, 525, 525, 575, 575, 582, 582, 599, 599, 603, 603, 676, 676, 704, 704, 761, 761, 801, 801, 834, 834], "A": [144, 144, 156, 156, 219, 219, 225, 230, 270, 286, 303, 303, 314, 314, 314, 322, 322, 337, 343, 343, 356, 364, 396, 405, 457, 469, 482, 482, 495, 495, 508, 508, 509, 522, 539, 539, 544, 564, 580, 580, 604, 604, 612, 614, 672, 672, 702, 702, 752, 772, 794, 809, 830, 837], "R": [164, 164, 202, 202, 207, 207, 222, 222, 235, 235, 276, 276, 301, 301, 328, 328, 344, 344, 361, 361, 379, 379, 421, 421, 447, 447, 459, 459, 467, 467, 509, 509, 544, 544, 560, 560, 572, 572, 597, 597, 613, 613, 663, 663, 685, 685, 711, 711, 726, 726, 820, 820, 831, 831], "X": [166, 166, 195, 195, 203, 203, 226, 226, 245, 245, 258, 258, 310, 310, 323, 323, 338, 338, 378, 378, 391, 391, 427, 427, 440, 440, 456, 456, 465, 465, 504, 504, 550, 550, 560, 560, 567, 567, 583, 583, 619, 619, 664, 664, 680, 680, 706, 706, 748, 748, 791, 791, 850, 850]}, "dispersion_cm-1": {"(ζ, 0, 0)": {"ζ = 0": [0, 0, 0, 156, 158, 174, 217, 218, 235, 248, 292, 302, 308, 332, 339, 349, 352, 365, 374, 376, 392, 399, 410, 439, 449, 451, 466, 479, 494, 495, 502, 502, 525, 540, 548, 554, 563, 569, 570, 580, 580, 603, 612, 648, 679, 690, 704, 721, 755, 784, 785, 824, 824, 856], "ζ = 1/4*": [96, 121, 151, 168, 176, 202, 209, 225, 232, 255, 270, 279, 305, 326, 328, 340, 352, 357, 365, 380, 397, 409, 412, 433, 434, 455, 456, 466, 481, 484, 500, 511, 534, 544, 547, 560, 560, 569, 573, 583, 604, 610, 633, 659, 683, 686, 690, 735, 751, 769, 776, 811, 839, 853], "ζ = 1/2": [166, 166, 195, 195, 203, 203, 226, 226, 245, 245, 258, 258, 310, 310, 323, 323, 338, 338, 378, 378, 391, 391, 427, 427, 440, 440, 456, 456, 465, 465, 504, 504, 550, 550, 560, 560, 567, 567, 583, 583, 619, 619, 664, 664, 680, 680, 706, 706, 748, 748, 791, 791, 850, 850]}, "(ζ, ζ, 0)": {"ζ = 0": [0, 0, 0, 156, 158, 174, 217, 218, 235, 248, 292, 302, 308, 332, 339, 349, 352, 365, 374, 376, 392, 399, 410, 439, 449, 451, 466, 479, 494, 495, 502, 502, 525, 540, 548, 554, 563, 569, 570, 580, 580, 603, 612, 648, 679, 690, 704, 721, 755, 784, 785, 824, 824, 856], "ζ = 1/4*": [104, 127, 164, 190, 201, 210, 223, 233, 240, 255, 266, 277, 286, 317, 335, 339, 349, 359, 363, 368, 391, 398, 418, 422, 428, 445, 452, 471, 480, 499, 507, 510, 526, 529, 546, 560, 562, 568, 583, 586, 586, 614, 636, 662, 665, 683, 702, 712, 740, 775, 782, 807, 839, 856], "ζ = 1/2": [138, 138, 162, 162, 183, 183, 233, 233, 267, 267, 297, 297, 323, 323, 328, 328, 329, 329, 362, 362, 386, 386, 400, 400, 447, 447, 478, 478, 496, 496, 504, 504, 508, 508, 525, 525, 575, 575, 582, 582, 599, 599, 603, 603, 676, 676, 704, 704, 761, 761, 801, 801, 834, 834]}, "(0, 0, ζ)": {"ζ = 0": [0, 0, 0, 156, 156, 174, 217, 217, 235, 248, 292, 292, 308, 332, 339, 339, 351, 365, 365, 376, 376, 399, 410, 449, 449, 466, 466, 468, 479, 495, 495, 502, 525, 525, 554, 563, 569, 569, 580, 580, 580, 610, 648, 648, 690, 704, 704, 721, 755, 770, 785, 788, 824, 856], "ζ = 1/4*": [51, 51, 92, 139, 139, 182, 226, 226, 232, 236, 280, 283, 283, 333, 343, 343, 347, 368, 368, 372, 372, 400, 426, 449, 449, 468, 470, 470, 484, 494, 494, 499, 524, 524, 557, 562, 567, 567, 583, 583, 585, 606, 646, 646, 691, 704, 704, 710, 762, 772, 788, 789, 831, 852], "ζ = 1/2": [96, 96, 104, 104, 177, 177, 205, 205, 238, 238, 272, 272, 297, 297, 349, 349, 363, 363, 373, 373, 376, 376, 448, 448, 456, 456, 475, 475, 493, 493, 493, 493, 522, 522, 561, 561, 567, 567, 586, 586, 595, 595, 644, 644, 698, 698, 703, 703, 769, 769, 791, 791, 843, 843]}}, "density_of_states": {"bin_width_cm-1": 50, "percent_of_modes": [0, 1, 2, 6, 8, 7, 7, 9, 7, 9, 8, 11, 5, 7, 3, 4, 5, 1]}, "mean_frequency_cm-1": 466, "mean_frequency_by_element_cm-1": {"Cr": 324, "Mo": 266, "Si": 464, "O": 523}, "debye_temperature_of_the_mean_frequency_K": 894, "widest_gap_cm-1": 0, "zero_point_energy_meV_per_atom": 86.6, "vibrational_free_energy_meV_per_atom": {"50 K": 87, "100 K": 86, "200 K": 82, "298 K": 72, "600 K": 10, "1000 K": -125}, "vibrational_entropy_J_per_K_mol_atoms": {"50 K": 0.2, "100 K": 1.7, "200 K": 6.8, "298 K": 12.4, "600 K": 26.2, "1000 K": 38.1}, "isochoric_heat_capacity_J_per_K_mol_atoms": {"50 K": 0.8, "100 K": 4.0, "200 K": 11.5, "298 K": 16.5, "600 K": 22.2, "1000 K": 23.9}, "isochoric_specific_heat_at_298_K_J_per_g_K": 0.547, "mean_on_site_force_constant_N_per_m": {"Cr": 371, "Mo": 532, "Si": 396, "O": 289}, "rms_displacement_along_one_axis_at_298_K_Å": {"Cr": 0.05, "Mo": 0.047, "Si": 0.053, "O": 0.062}, "rms_displacement_along_one_axis_at_0_K_Å": {"Cr": 0.034, "Mo": 0.029, "Si": 0.039, "O": 0.049}, "rms_displacement_by_axis_at_298_K_Å": {"Cr": {"c": 0.049, "perpendicular to c": 0.05}, "Mo": {"c": 0.045, "perpendicular to c": 0.049}, "Si": {"c": 0.051, "perpendicular to c": 0.054}, "O": {"c": 0.058, "perpendicular to c": 0.064}}}, "structure": {"cell": {"a": 4.44, "c": 8.721}, "sites": [["Cr", "2a", 0, 0, 0], ["Mo", "2a", 0, 0, 0.3297], ["Si", "2a", 0, 0, 0.6632], ["O", "4c", 0.1881, 0.1881, 0.5087], ["O", "4c", 0.1908, 0.1908, 0.816], ["O", "4c", 0.2159, 0.2159, 0.1623]], "relaxed_in": "r²SCAN+U (U = 1 eV on Cr and 2.7 eV on Mo)", "starting_structure": "a calculated one from the Alexandria database"}, "ground_state": {"method": "r²SCAN+U", "program": "dft", "energy_above_hull_meV_per_atom": 70, "magnetic_order": "antiferromagnetic"}, "notes_on_the_results": {"notes": ["The optical frequencies at Γ are without the shift of the longitudinal modes, which takes none above the highest.", "The zone's boundary is listed only where a wave doubles the cell. The softest mode there has 40% of its kinetic energy on Mo, 31% on O and 18% on Cr, and moves the atoms mostly perpendicular to c.", "The spectrum has no gap wider than 6 cm⁻¹.", "The forces are those of its calculated antiferromagnetic order at 0 K."]}, "run_times": {"this_property": ["r²SCAN+U single point (18 atoms, 128 k-points, spin-polarised): 98 s on 4 vCPUs (Intel Xeon).", "r²SCAN+U single point, 73 runs (spin-polarised): from 17 s (18 atoms, 128 k-points) to 2.0 min (36 atoms, 64 k-points) on 16 vCPUs, summing to 75 min.", "PBEsol+U single point, 5 runs (18 atoms, spin-polarised): from 13 s (36 k-points, light settings) to 80 s (216 k-points) on 4 vCPUs (Intel Xeon), summing to 3.1 min.", "PBEsol+U search for the lowest filling of the orbitals, 2 runs (18 atoms, 18 k-points, spin-polarised, light settings): 22 to 78 s each on 4 vCPUs (Intel Xeon).", "PBEsol+U relaxation (18 atoms, 75 k-points, spin-polarised, 5 steps): 17 s on 16 vCPUs (Intel Xeon).", "PBEsol+U single point with band energies (18 atoms, 216 k-points, bands at 86 k-points, spin-polarised): 31 s on 16 vCPUs (Intel Xeon).", "PBEsol+U single point with band energies (18 atoms, 216 k-points, bands at 12 k-points, spin-polarised): 89 s on 4 vCPUs (Intel Xeon).", "PBEsol+U DFPT permittivity and Born charges with their ground state (18 atoms, 128 k-points, further k-points of its own for the field's response, spin-polarised): 58 s on 16 vCPUs (Intel Xeon).", "phonopy, phonon spectrum and thermal properties from given force constants (18 atoms): 5 s on 4 vCPUs (Intel Xeon).", "phonopy, phonon density of states from given force constants (18 atoms): 2 s on 4 vCPUs (Intel Xeon).", "phonopy, phonon dispersion from given force constants (18 atoms): 1 s on 4 vCPUs (Intel Xeon).", "Together these used 21 vCPU-hours."]}}